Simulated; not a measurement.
{"formula": "NiPtBi6", "space_group": "C2/m", "property": "plasma frequency and Fermi velocity", "method": {"name": "r²SCAN+rVV10", "program": "The DFT code and BoltzTraP2 26.3.1", "known_error": "In our tests on 28 metals, its plasma frequencies missed the measured ones by 13% in the median and were mostly too high, most of all in the magnets Fe and FeSn, at 1.7 and 2.6 times the measured."}, "notes": ["BoltzTraP2 interpolated the bands from 2796 irreducible k-points. The sums over the Fermi surface are at 300 K, without spin–orbit coupling. The plasma frequency is Drude's, unscreened. All electrons are taken to have one mean free path λ, which isn't calculated. Correlations that make electrons heavier are left out."], "values": {"plasma_frequency_eV": 3.54, "rms_fermi_velocity_1e5_m_per_s": 5.07, "resistivity_times_mean_free_path_1e-16_ohm_m2": 21.6, "lowest_plasma_frequency_eV": 3.41, "highest_plasma_frequency_eV": 3.69, "resistivity_times_mean_free_path_along_best_axis_1e-16_ohm_m2": 19.9, "resistivity_times_mean_free_path_along_worst_axis_1e-16_ohm_m2": 23.6}, "structure": {"cell": {"a": 13.7, "b": 9.681, "c": 9.699, "beta": 134.98}, "sites": [["Ni", "4e", 0.25, 0.25, 0], ["Pt", "4f", 0.25, 0.25, 0.5], ["Bi", "4i", 0.1534, 0, 0.3086], ["Bi", "4i", 0.1641, 0, 0.9885], ["Bi", "8j", 0.0069, 0.3345, 0.6657], ["Bi", "8j", 0.1653, 0.3409, 0.1584]], "relaxed_in": "r²SCAN+rVV10", "starting_structure": "a calculated one from the Alexandria database"}, "ground_state": {"method": "r²SCAN+rVV10", "program": "dft", "energy_above_hull_meV_per_atom": 34, "magnetic_order": "none"}, "notes_on_the_results": {"notes": ["The plasma frequency is 3.69 eV at 6° from a, 3.51 along b and 3.41 at 6° from the normal to the ab plane, with a root mean square of 3.54. On their own k-mesh, these sums have 0.53 states per eV and atom at the Fermi level.", "The resistivity times λ is 19.9 × 10⁻¹⁶ Ω m² at 5° from a, 21.7 along b and 23.6 at 5° from the normal to the ab plane, with a harmonic mean of 21.6."]}, "run_times": {"this_property": ["r²SCAN+rVV10 single point with band energies, 12 runs (16 atoms, 105 k-points): from 22 s (bands at 143 k-points) to 2.4 min (bands at 932 k-points) on 16 vCPUs, summing to 18 min.", "BoltzTraP2, band interpolation and Boltzmann transport, 5 runs (16 atoms, 6 bands): from 2 s (55 irreducible k-points) to 40 s (2,796 irreducible k-points) on 4 vCPUs (AMD EPYC), summing to 56 s.", "Together these used 4.7 vCPU-hours."]}}